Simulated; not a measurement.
{"formula": "TiSe", "space_group": "P6_3/mmc", "property": "pair of antisites", "of": {"defect": "Se and Ti on each other's sites", "charge": 0}, "method": {"name": "r²SCAN supercell, relaxed in a fixed cell", "program": "dft", "known_error": "It wasn't checked against measurement; in our tests larger cells changed it by up to 0.52 eV, and may change it by more where the two atoms aren't neighbours or leave their sites."}, "notes": ["Those differ slightly, which adds to the error of any difference between the runs, and can by itself fail a check.", "The remaining notes are on the crystal's structure and ground state.", "A real form can lie above another if it is made at high pressure or temperature. DFT can also misrank two forms, as r²SCAN puts rutile above anatase, and hcp Co above bcc.", "A non-collinear magnetic order, of which none was calculated, may be lower.", "Without a U, r²SCAN can turn an insulating sulfide or selenide with moments into a metal, as r²SCAN did GaV₄S₈ in our tests, though most such metals had no gap in HSE06 either."], "caution": "The crystal's structure or ground state is in some doubt; see the notes after the results.", "structure": {"cell": {"a": 3.549, "c": 6.62}, "sites": [["Ti", "2a", 0, 0, 0], ["Se", "2c", "1/3", "2/3", 0.25]], "relaxed_in": "r²SCAN", "starting_structure": "a measured one from the Crystallography Open Database"}, "values": {"energy_to_exchange_two_nearby_atoms_eV": null}, "ground_state": {"method": "r²SCAN", "program": "dft", "energy_above_hull_meV_per_atom": 34, "magnetic_order": "antiferromagnetic"}, "notes_on_the_results": {"notes": ["Its energy isn't settled. The crystal itself has a lower form, into which the defect lets it relax. With both atoms back on their own sites, the supercell of 48 atoms relaxes to 12 meV per atom under the crystal, or 0.56 eV in all. There Ti has moved furthest, by 0.33 Å, and to within 0.1 Å the space group is Cmc2_1. It changes the moments of atoms over 5.4 Å away by up to 0.3 μB, so the supercell has left the crystal's magnetic state. In a supercell of 48 atoms that repeats every 9.7 Å, the calculation gave 6.24 eV for the exchange of Se–Ti (4.43 Å). The swap is set against the supercell relaxed without it, which lies 0.56 eV under the undistorted crystal. The cell's net moment changed by 0.13 μB. A lone swap's energy in this crystal may be very different, so nothing here counts as a value. A learned potential (PET-OMat) finds the crystal itself ready to distort, as DFT does, so DFT started from the undistorted crystal. Other minima weren't looked for, and one may be lower. Se–Ti (2.63 Å) doesn't count, since on relaxing one of the two atoms goes back to its own site. But the exchange of Se–Ti (2.63 Å) then leaves another defect, with an atom of Ti 2.3 Å from the nearest Ti site. That takes only about 2.7 eV, on the relaxation's k-points and with no further check, so the crystal may disorder more easily than its swap suggests.", "The remaining notes are on the crystal's structure and ground state.", "Its volume ends 6% larger and its cell's c ends 6% longer than in the measured structure from which it began, which is beyond the usual error.", "The crystal lies 34 meV per atom above another structure of this formula, one built by analogy with a form of TiS, in space group P-6m2.", "Only some starts reach its moments, and DFT often gives such a metal moments that the real one lacks, so this one's may not be real.", "In its magnetic order, a distortion strains the crystal by up to 0.4%, which is averaged out in the structure that is given."]}, "run_times": {"this_property": ["The learned potential PET-OMat, relaxations of a supercell with an antisite pair, 2 runs (48 atoms): 30 s (1 defect position) and 31 s (2 defect positions) on 16 vCPUs (AMD EPYC).", "r²SCAN relaxation in a fixed cell, 4 runs (48 atoms, 18 k-points, spin-polarised): from 2.7 min (7 steps) to 16 min (28 steps) on 16 vCPUs (AMD EPYC), summing to 37 min.", "r²SCAN single point, 7 runs (48 atoms, spin-polarised): from 96 s (18 k-points) to 9.6 min (180 k-points) on 16 vCPUs (AMD EPYC), summing to 32 min.", "r²SCAN single point (8 atoms, 1,080 k-points, spin-polarised): 89 s on 16 vCPUs (AMD EPYC).", "r²SCAN single point (8 atoms, 108 k-points, spin-polarised): 31 s on 4 vCPUs (AMD EPYC).", "r²SCAN relaxation in a fixed cell (48 atoms, 18 k-points, spin-polarised, 27 steps): 2.2 h on 16 vCPUs (AMD EPYC).", "r²SCAN single point (48 atoms, 18 k-points, spin-polarised): 9.3 min on 16 vCPUs (AMD EPYC).", "Together these used 58 vCPU-hours.", "Its runs, timed or not, include those on the perfect crystal."]}}